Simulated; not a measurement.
{"formula": "Sr2Mg6Zn", "space_group": "C2/m", "property": "orbital make-up of the electronic states", "method": {"name": "r²SCAN, with Löwdin's projections of the states", "program": "our DFT code", "known_error": "In our tests on 61 crystals, our DFT code and VASP agreed within 0.05 eV on a centre and 1 point on a share nine times in ten, but another choice of orbitals often changes a share by 10 to 60% of itself, and typically moves a centre by 0.1 eV, or by 0.3 for an early metal's d and 0.7 for a metal's p."}, "notes": ["Our DFT code projects the states on free atoms' orbitals, made orthogonal by Löwdin's method, and our own script averages over energy, so counts and shares are approximate.", "A shell's centre is the mean energy of the middle 80% of its filled states, over all its element's atoms, and its marks are the means around their 10% and 90% points. Its count includes its share of the bonds, so a formally empty shell has one too.", "In our tests against measurement (in arXiv:1505.05245 and arXiv:2007.11150), r²SCAN put the d states of Zn and Cd 1.6 to 3.2 eV too high.", "Energies are from the Fermi level, and states are counted down to −17 eV. A shell may have gaps between its marks, so its centre is a mean and needn't be a level. Weight in a distant band can pull a mark far out, and the centre too.", "Densities of states are of both spins, and are converged to about 5%, except beside narrow peaks and in dips. Those at the Fermi level are averaged over about 0.1 eV, so beside a steep edge they take in its tail.", "The empty d shell of Sr is projected on for the shares, and not for the counts.", "The d shell of Sr is wide enough to take in part of the neighbours' states, so its weight at the Fermi level can be too high."], "caution": "Some of these results are doubtful; see the notes after them.", "structure": {"cell": {"a": 10.539, "b": 6.66, "c": 7.142, "beta": 97.72}, "sites": [["Sr", "4i", 0.339, 0, 0.1161], ["Mg", "4i", 0.1294, 0, 0.6926], ["Mg", "8j", 0.1148, 0.2656, 0.3552], ["Zn", "2a", 0, 0, 0]], "relaxed_in": "r²SCAN", "starting_structure": "a calculated one from the Alexandria database"}, "values": {"filled_shells": {"Zn 3d": {"electrons_per_atom": 10.0, "centre_eV": -7.09, "lower_mark_eV": -7.2, "upper_mark_eV": -7.0}}, "states_at_the_fermi_level_per_eV_per_atom": 0.51, "mean_states_per_eV_per_atom_in_ranges_from_the_fermi_level": {"−1.5 to 0 eV": 0.51, "−0.3 to 0 eV": 0.6, "0 to 0.3 eV": 0.5, "0 to 1.5 eV": 0.52}, "shares_at_the_fermi_level_percent": {"Sr 4d": 38, "the rest": 62}, "states_at_the_fermi_level_per_eV_per_atom_of_its_element": {"Sr 4d": 0.87, "Zn 3d": 0.004}}, "ground_state": {"method": "r²SCAN", "program": "our DFT code", "energy_above_hull_meV_per_atom": 75, "magnetic_order": "none"}, "notes_on_the_results": {"notes": ["Within 1.5 eV of the Fermi level the density of states, per eV and atom and averaged over about 0.1 eV, is highest (0.62) at −0.25 eV. Within 1.5 eV of the Fermi level it is lowest (0.40) at −1.45 eV.", "The rest of the states lies in shells that aren't named, such as most elements' outer s, or in no orbital, as between the atoms. At the Fermi level it is so large that the named shells are a poor description. Most metals' empty p shells aren't projected on, so their neighbours' counts and shares take in part of that weight."]}, "run_times": {"this_property": ["Our DFT code, r²SCAN single point with density of states, 2 runs (9 atoms, 245 k-points, 1,440-point k-mesh for the density of states): 19 to 50 s each on 16 vCPUs.", "Of these, the runs added for the analysis of the shells (methods run: r²SCAN) used 13 vCPU-minutes.", "Of these, the runs added for the analysis of the Fermi level (methods run: r²SCAN) used 5.1 vCPU-minutes.", "A calculation may also rest on runs that weren't added for it."]}}